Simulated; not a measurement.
{"material": "amorphous SiO₂/largely crystalline HfO₂ with an oxide layer of 75% Ba and 25% Nb", "family": "dipole layers between amorphous silica and largely crystalline hafnia", "design": {"dopant": "Nb", "codopant": "Ba", "share": 75}, "added_cations_1e14_per_cm2": {"Ba": 5.44, "Nb": 1.81}, "method": "Learned potentials made this structure. NEP89 quenched the two films, and PET-MAD relaxed them, and then, with every mass set to 25 u, melted the middle of the stack at 5000 K, held it at 3200 K for 4.5 ps, cooled it to 1400 K in 9 ps and then to 100 K, and relaxed it. r²SCAN at 500 eV (PAW, Γ point, dipole correction) then relaxed it for up to 12 steps, towards 0.12 eV/Å. Atoms tagged 0 stayed where the potentials put them, and those tagged 2 moved as one body. The undoped stacks' and crystalline oxides' values were calculated beforehand in the DFT code, with the same PAW files. A threshold shift is the vacuum step of a blank, which is the same stack with a layer of HfO₂, less this stack's.", "check_against_measurements": "This method missed its check: for six elements, differences between mean shifts were 0.32 V off, where 0.25 was allowed and predicting no change gives 0.44. That supports a large change's direction, and not its size. The other quantities are unchecked. No measured shift was compared for Ba. No measured shift was compared for Nb.", "limits": "There is no silicon channel, gate metal or fixed charge, and the layer was put at the interface by hand. The potentials have no explicit long-range electrostatics. PET-MAD's energies favour large dipoles more than r²SCAN's do, so it probably exaggerates differences between layers. The slab's free faces can set its gap. The melt's height is fixed by an assumed volume for each oxide, which the added thickness mostly repeats.", "note": "This is one small glass. Its step scatters from glass to glass by 0.6 to 1.2 V, depending on the layer, so only the mean of many is a prediction. A state's shares are as the DFT code divides it among the atoms, and another division would give other shares.", "zero_of_the_shifts": "The blank only adds HfO₂ to HfO₂, which should shift nothing, yet its vacuum step lies 0.26 ± 0.05 V from that of the stack with no layer, for an unknown cause. So the zero of these shifts is unsure by about that much, and those from the blank were mostly more negative than the measured ones.", "threshold_shift_of_all_cells_V": {"mean": -1.18, "standard_error": 0.075, "cells": 127, "mean_from_the_stack_with_no_layer": -0.92}, "r2SCAN": {"vacuum_step_hafnia_less_silica_eV": -1.088, "slab_gap_eV": 3.335, "highest_filled_state_shares": {"O": 0.94, "Si": 0.05, "Hf": 0.0, "Nb": 0.0, "Ba": 0.02}, "lowest_empty_state_shares": {"O": 0.46, "Si": 0.0, "Hf": 0.53, "Nb": 0.01, "Ba": 0.0}, "threshold_shift_V": -0.552, "largest_force_left_eV_per_angstrom": 0.167, "dopants": {"Ba": {"effective_coordination_number": 6.71, "oxygen_bond_angstrom": 2.747, "share_of_its_oxygens_on_Si": 0.41, "share_of_its_oxygens_on_Hf": 0.65}, "Nb": {"effective_coordination_number": 4.34, "oxygen_bond_angstrom": 1.893, "share_of_its_oxygens_on_Si": 0.0, "share_of_its_oxygens_on_Hf": 0.8}}, "Si_O_Si_bridges": 43, "oxygens_on_one_Si": 10, "O_O_bonds": 0}, "HSE06_on_that_structure": {"vacuum_step_hafnia_less_silica_eV": -1.202, "slab_gap_eV": 4.39}, "structure_from_the_learned_potentials": {"cell_angstrom": [10.5, 10.5, 29.0], "elements": "O O Si O Si O Si O O O O Si O Si O O Si O O O O O O Si O O O O Si O O O Si Si Si O O Si O O Si O Si O O Si Si O O Si O Si Si O Si Si O O O O O O O O O O O Si O O Si Si O O Hf Hf O O O Hf Hf O O O O Hf Hf O Hf O Hf Hf O O O O O O O Hf Hf O O O O O O O O O Hf Hf O O O Hf Hf O O Hf O Hf O O O O Hf O Hf Hf O Hf Hf O O O O O Hf O Hf O O O Nb O Ba O Ba O Ba O O Ba Nb O O Ba Ba O O O O", "tags": "0000110011101101010100000011000010000101101100111010111101000110010010101112212211121221222121112122111121111221121212222122211122211222121212211111111111111111111", "positions_angstrom": [[2.664, 7.051, 7.299], [5.564, 3.476, 7.77], [6.219, 0.589, 6.8], [2.446, 10.055, 8.71], [4.974, 4.105, 11.704], [7.925, 9.724, 9.899], [6.163, 3.412, 6.27], [1.375, 8.033, 5.266], [6.456, 0.495, 12.354], [6.759, 6.59, 9.837], [10.379, 7.126, 12.162], [8.824, 4.387, 7.088], [5.162, 5.73, 11.642], [7.195, 1.924, 11.918], [7.292, 1.156, 7.912], [9.293, 6.914, 9.763], [5.41, 6.345, 5.776], [4.148, 7.107, 9.653], [6.736, 7.254, 5.467], [0.283, 10.258, 10.064], [0.376, 8.959, 7.517], [8.032, 5.595, 7.768], [9.531, 3.603, 8.328], [0.558, 3.048, 8.35], [3.46, 4.846, 8.348], [6.916, 9.828, 6.066], [6.341, 3.276, 12.076], [5.576, 0.285, 9.997], [0.179, 8.973, 5.919], [4.008, 6.889, 5.082], [3.392, 2.081, 8.37], [5.607, 4.732, 5.452], [0.705, 3.948, 11.161], [7.649, 8.38, 6.258], [3.836, 6.4, 8.226], [9.908, 4.815, 5.947], [5.872, 1.86, 5.803], [0.428, 6.989, 13.774], [5.21, 6.528, 7.375], [1.197, 7.89, 9.836], [9.841, 2.445, 13.033], [7.77, 8.082, 7.868], [5.444, 7.0, 10.648], [1.826, 6.144, 13.744], [9.162, 8.438, 5.62], [3.307, 0.58, 7.748], [7.978, 6.822, 8.823], [0.167, 1.092, 12.876], [9.765, 3.488, 11.741], [0.934, 4.253, 5.842], [1.717, 3.599, 12.336], [4.21, 3.451, 8.634], [7.19, 0.531, 9.464], [3.99, 10.175, 12.192], [0.976, 9.317, 8.999], [5.39, 10.043, 11.454], [0.987, 2.714, 5.22], [4.471, 3.483, 10.27], [1.383, 4.032, 7.371], [1.86, 5.415, 5.208], [4.829, 0.07, 7.496], [1.085, 2.992, 9.864], [7.732, 1.784, 10.418], [2.594, 0.757, 6.293], [7.766, 3.491, 6.288], [8.255, 1.979, 13.152], [0.278, 0.039, 5.413], [2.464, 6.873, 5.679], [4.634, 5.608, 17.967], [0.528, 1.597, 7.602], [0.189, 6.859, 10.564], [1.073, 1.298, 6.072], [1.03, 1.455, 18.148], [7.434, 8.41, 19.656], [9.943, 4.224, 16.061], [2.418, 8.984, 23.497], [0.948, 8.987, 22.104], [5.049, 3.875, 20.177], [8.919, 8.995, 21.896], [2.42, 1.982, 23.497], [0.618, 5.517, 19.328], [7.983, 8.576, 15.306], [9.461, 8.336, 17.566], [1.273, 0.235, 23.918], [0.594, 8.518, 14.233], [2.419, 5.48, 23.495], [10.336, 3.733, 22.381], [5.422, 9.918, 14.915], [7.673, 5.485, 23.481], [3.717, 7.232, 23.867], [5.082, 7.234, 22.391], [1.81, 8.794, 20.099], [3.716, 0.233, 23.872], [2.262, 6.866, 19.804], [9.929, 5.649, 17.726], [3.425, 9.693, 19.314], [8.919, 1.984, 21.899], [8.716, 0.333, 18.439], [0.951, 5.482, 22.098], [5.08, 0.234, 22.394], [5.703, 2.32, 19.097], [5.239, 7.18, 15.342], [5.521, 3.346, 17.174], [5.655, 9.449, 17.604], [3.665, 8.988, 21.911], [7.6, 2.796, 19.244], [1.13, 9.317, 18.38], [0.032, 0.007, 20.343], [5.618, 0.498, 20.113], [6.194, 8.985, 22.098], [5.083, 3.733, 22.391], [5.833, 5.39, 16.388], [6.928, 6.967, 17.253], [6.197, 1.982, 22.105], [2.949, 2.543, 15.36], [10.338, 7.234, 22.38], [3.838, 5.578, 19.749], [8.97, 7.237, 23.849], [6.526, 0.232, 23.916], [7.672, 8.985, 23.483], [8.922, 5.486, 21.896], [5.597, 9.092, 19.534], [1.272, 3.734, 23.918], [8.968, 0.237, 23.86], [3.669, 1.981, 21.911], [10.264, 3.245, 14.361], [8.758, 6.98, 16.396], [10.352, 7.356, 20.195], [7.674, 1.983, 23.487], [10.334, 0.237, 22.384], [3.717, 3.73, 23.867], [9.24, 9.15, 19.377], [9.514, 2.022, 19.071], [6.197, 5.485, 22.097], [6.527, 3.738, 23.912], [1.275, 7.231, 23.912], [5.024, 7.199, 20.257], [8.967, 3.736, 23.852], [2.471, 4.201, 14.194], [3.668, 5.48, 21.911], [3.262, 3.643, 17.043], [0.95, 1.985, 22.102], [6.528, 7.236, 23.911], [10.262, 3.895, 20.103], [6.196, 8.664, 15.968], [7.872, 4.977, 15.979], [7.522, 5.596, 19.686], [5.694, 8.402, 11.447], [9.178, 9.616, 11.982], [2.318, 4.488, 18.806], [3.238, 8.587, 14.179], [2.5, 10.292, 16.215], [4.094, 4.788, 15.463], [5.329, 1.94, 14.704], [2.48, 0.344, 17.93], [9.903, 6.218, 14.803], [4.109, 3.744, 12.997], [2.199, 1.054, 11.232], [10.229, 10.445, 15.995], [9.532, 2.743, 17.222], [0.838, 5.398, 10.5], [3.773, 1.842, 18.132], [1.484, 4.446, 16.128]]}, "structure_after_r2SCAN": {"cell_angstrom": [10.5, 10.5, 29.0], "elements": "O O Si O Si O Si O O O O Si O Si O O Si O O O O O O Si O O O O Si O O O Si Si Si O O Si O O Si O Si O O Si Si O O Si O Si Si O Si Si O O O O O O O O O O O Si O O Si Si O O Hf Hf O O O Hf Hf O O O O Hf Hf O Hf O Hf Hf O O O O O O O Hf Hf O O O O O O O O O Hf Hf O O O Hf Hf O O Hf O Hf O O O O Hf O Hf Hf O Hf Hf O O O O O Hf O Hf O O O Nb O Ba O Ba O Ba O O Ba Nb O O Ba Ba O O O O", "tags": "0000110011101101010100000011000010000101101100111010111101000110010010101112212211121221222121112122111121111221121212222122211122211222121212211111111111111111111", "positions_angstrom": [[2.664, 7.051, 7.299], [5.564, 3.476, 7.77], [6.219, 0.589, 6.8], [2.446, 10.055, 8.71], [5.054, 4.156, 11.633], [7.946, 9.714, 9.91], [6.163, 3.412, 6.27], [1.375, 8.033, 5.266], [6.446, 0.596, 12.28], [6.786, 6.607, 9.843], [10.423, 7.218, 12.042], [8.824, 4.387, 7.088], [5.179, 5.78, 11.615], [7.226, 1.985, 11.828], [7.292, 1.156, 7.912], [9.336, 6.92, 9.69], [5.41, 6.345, 5.776], [4.165, 7.136, 9.633], [6.736, 7.254, 5.467], [0.289, 10.232, 10.084], [0.376, 8.959, 7.517], [8.032, 5.595, 7.768], [9.531, 3.603, 8.328], [0.558, 3.048, 8.35], [3.46, 4.846, 8.348], [6.916, 9.828, 6.066], [6.468, 3.4, 11.938], [5.62, 0.327, 9.944], [0.179, 8.973, 5.919], [4.008, 6.889, 5.082], [3.392, 2.081, 8.37], [5.607, 4.732, 5.452], [0.756, 4.025, 11.132], [7.649, 8.38, 6.258], [3.836, 6.4, 8.226], [9.908, 4.815, 5.947], [5.872, 1.86, 5.803], [0.621, 7.252, 13.566], [5.21, 6.528, 7.375], [1.269, 7.888, 9.743], [9.817, 2.592, 13.009], [7.77, 8.082, 7.868], [5.464, 7.052, 10.624], [2.019, 6.414, 13.546], [9.162, 8.438, 5.62], [3.307, 0.58, 7.748], [7.993, 6.826, 8.814], [0.176, 1.254, 12.912], [9.799, 3.613, 11.716], [0.934, 4.253, 5.842], [1.758, 3.756, 12.34], [4.21, 3.451, 8.634], [7.238, 0.524, 9.447], [3.996, 10.207, 12.095], [0.984, 9.328, 8.988], [5.412, 10.098, 11.396], [0.987, 2.714, 5.22], [4.493, 3.493, 10.251], [1.383, 4.032, 7.371], [1.86, 5.415, 5.208], [4.829, 0.07, 7.496], [1.097, 3.009, 9.865], [7.824, 1.786, 10.365], [2.594, 0.757, 6.293], [7.766, 3.491, 6.288], [8.254, 2.051, 13.088], [0.278, 0.039, 5.413], [2.464, 6.873, 5.679], [4.982, 6.171, 17.79], [0.528, 1.597, 7.602], [0.236, 6.899, 10.468], [1.073, 1.298, 6.072], [1.209, 1.961, 17.963], [7.779, 8.887, 19.4], [10.054, 4.639, 15.909], [2.593, 9.619, 23.276], [1.123, 9.622, 21.882], [5.25, 4.434, 19.995], [9.094, 9.63, 21.675], [2.595, 2.617, 23.275], [0.829, 6.034, 19.119], [8.244, 9.054, 15.043], [9.891, 8.911, 17.292], [1.447, 0.87, 23.696], [0.779, 8.808, 13.909], [2.594, 6.115, 23.273], [10.511, 4.368, 22.16], [5.537, 10.258, 14.73], [7.848, 6.121, 23.26], [3.892, 7.868, 23.646], [5.257, 7.87, 22.17], [2.37, 9.133, 20.046], [3.891, 0.868, 23.651], [2.507, 7.323, 19.38], [10.152, 6.16, 17.529], [3.774, 10.034, 18.99], [9.094, 2.62, 21.678], [8.896, 0.834, 18.092], [1.126, 6.118, 21.877], [5.255, 0.869, 22.172], [5.844, 2.824, 18.973], [5.521, 7.552, 15.129], [5.659, 3.785, 17.053], [6.044, 9.948, 17.355], [3.84, 9.623, 21.69], [7.724, 3.281, 19.126], [1.289, 10.009, 18.746], [-0.203, 0.923, 20.156], [5.812, 0.999, 19.947], [6.369, 9.621, 21.876], [5.258, 4.369, 22.169], [6.078, 5.832, 16.173], [7.257, 7.451, 17.017], [6.372, 2.618, 21.883], [3.14, 2.852, 15.304], [10.513, 7.87, 22.158], [4.101, 6.092, 19.498], [9.144, 7.873, 23.628], [6.701, 0.868, 23.694], [7.846, 9.621, 23.261], [9.097, 6.122, 21.675], [5.959, 9.618, 19.286], [1.447, 4.37, 23.696], [9.143, 0.872, 23.638], [3.843, 2.616, 21.689], [10.115, 3.371, 14.373], [9.091, 7.531, 16.221], [10.619, 7.849, 20.015], [7.849, 2.618, 23.266], [10.509, 0.872, 22.163], [3.892, 4.365, 23.645], [9.572, 9.76, 19.134], [9.608, 2.506, 19.021], [6.372, 6.121, 21.875], [6.702, 4.373, 23.691], [1.45, 7.867, 23.691], [5.19, 7.817, 20.042], [9.142, 4.371, 23.631], [2.679, 4.502, 14.073], [3.843, 6.116, 21.689], [3.439, 4.02, 16.894], [1.125, 2.621, 21.881], [6.703, 7.872, 23.689], [10.426, 4.462, 19.92], [6.467, 9.074, 15.73], [8.054, 5.379, 15.805], [7.774, 6.101, 19.452], [5.724, 8.457, 11.41], [9.171, 9.685, 12.062], [2.567, 4.969, 18.605], [3.349, 8.841, 14.227], [2.499, 10.591, 16.194], [4.292, 5.166, 15.291], [5.602, 2.284, 14.717], [2.615, 0.81, 17.839], [10.115, 6.568, 14.663], [4.233, 3.745, 12.937], [2.156, 1.067, 11.266], [10.368, 11.181, 15.788], [9.699, 3.272, 17.17], [0.891, 5.441, 10.416], [3.961, 2.259, 18.02], [1.637, 4.779, 15.895]]}, "run_times": ["melt and quench of 2 cells with the learned potential PET-MAD, 64 runs (163 atoms): 2,901 to 10,385 s each on 4 vCPUs (AMD EPYC, Intel Xeon).", "r²SCAN relaxation, 127 runs (163 atoms): 127 to 1,508 s each on 16 vCPUs (AMD EPYC, Intel Xeon).", "HSE06 single point, 4 runs (163 atoms): 476 to 915 s each on 16 vCPUs (AMD EPYC, Intel Xeon)."]}